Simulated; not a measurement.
{"formula": "NiMnSe2", "space_group": "P-4m2", "property": "band gap", "method": {"name": "HSE06, without phonons or spin–orbit coupling", "program": "dft", "known_error": "In our tests HSE06 and r²SCAN disagreed on which magnets are half-metals, as on Co₂MnSi and Co₂FeSi, and we have no test of one spin's gap against measurement."}, "notes": ["HSE06 exaggerates a metal's splitting of the spins, and can make a half-metal of one that really has no such gap, or no moments.", "The calculation keeps the crystal's symmetry, so it could miss a gap that needs orbitals or charges to order, or atoms to pair.", "The remaining notes are on the crystal's structure and ground state.", "Without a U, r²SCAN+rVV10 can turn an insulating sulfide or selenide with moments into a metal, as r²SCAN did GaV₄S₈ in our tests, though most such metals had no gap in HSE06 either.", "r²SCAN+rVV10 can give a metal moments that are too large, or that the real one lacks, and can choose the wrong order."], "caution": "The crystal's structure or ground state is in some doubt; see the notes after the results.", "structure": {"cell": {"a": 3.993, "c": 5.215}, "sites": [["Ni", "1a", 0, 0, 0], ["Mn", "1b", 0.5, 0.5, 0], ["Se", "2g", 0, 0.5, 0.2618]], "relaxed_in": "r²SCAN+rVV10", "starting_structure": "a calculated one from the Alexandria database"}, "values": {"band_gap_eV": 0.0, "gap_of_one_spin_eV": 2.67}, "ground_state": {"method": "r²SCAN+rVV10", "program": "dft", "energy_above_hull_meV_per_atom": 146, "band_gap_eV": 0.0, "magnetic_order": "ferrimagnetic", "kind_of_order_is_decided_in_this_method": false}, "notes_on_the_results": {"notes": ["It is a half-metal in HSE06: the minority spin has a gap of 2.67 eV, with the Fermi level about 1.1 eV above the gap's lower edge.", "In r²SCAN+rVV10 it is a half-metal too.", "The remaining notes are on the crystal's structure and ground state.", "The crystal's relaxation moved far from the starting structure.", "Another structure of this formula, one from the Materials Project in space group P-3m1, lies 141 meV per atom below the crystal.", "The magnetic order is undecided, since the lowest states are too close to rank with confidence."]}, "run_times": {"this_property": ["HSE06 single point with band energies, 2 runs (4 atoms, 245 k-points, bands at 11 k-points, spin-polarised): 37 to 55 s each on 16 vCPUs (AMD EPYC).", "PBEsol+U single point, 4 runs (4 atoms, 32 k-points, spin-polarised): 7 to 15 s each on 4 vCPUs (AMD EPYC), summing to 45 s.", "PBEsol+U search for the lowest filling of the orbitals (4 atoms, 32 k-points, spin-polarised, light settings): 15 s on 4 vCPUs (AMD EPYC).", "Together these used 29 vCPU-minutes."]}}